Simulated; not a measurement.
{"formula": "Cs2NaPu3O12", "space_group": "R-3m", "property": "band gap", "method": {"name": "HSE06, without phonons or spin–orbit coupling", "program": "dft", "known_error": "We have no test on such magnets, and in our tests on four magnetic dioxides of actinides HSE06 missed the measured gap by 0.3 eV on average."}, "notes": ["The least direct gap is taken within one spin.", "HSE06's band edges were sought on its k-mesh, at points where the ground state's bands lie at or near their edges, and where its own levels pointed to a narrower gap. So a place that symmetry doesn't fix is usually taken from those bands, and is only rough.", "Spin–orbit coupling, which is left out, splits a partly filled f shell, and may change this gap markedly.", "Coordinates of k are in the reciprocal axes of the conventional cell.", "The remaining notes are on the crystal's structure and ground state.", "A partly filled 5f shell has several states in r²SCAN, and a calculation can end in one that is up to 0.1 eV per atom above the lowest, with another gap and another ranking of the magnetic orders.", "r²SCAN puts the filled 5f levels of plutonium too high and the empty ones too low, so the real gap may be much wider than r²SCAN's, as it was by 1.5 to 2 eV in our tests of three dioxides.", "r²SCAN can choose the wrong magnetic order, or give one to a crystal that really has none."], "caution": "The crystal's structure or ground state is in some doubt; see the notes after the results.", "structure": {"cell": {"a": 7.952, "c": 17.958}, "sites": [["Cs", "6c", 0, 0, 0.3826], ["Na", "3a", 0, 0, 0], ["Pu", "9d", 0.5, 0, 0.5], ["O", "18h", 0.1283, 0.8717, 0.1818], ["O", "18h", 0.1443, 0.8557, 0.9321]], "relaxed_in": "r²SCAN", "starting_structure": "a calculated one from the Alexandria database"}, "values": {"band_gap_eV": 2.44, "gap_type": "indirect", "valence_top_at": "near k = (0.33, 0.33, 0)", "conduction_bottom_at": "Γ", "least_direct_gap_eV": 2.54, "least_direct_gap_at": "Γ", "band_gap_with_spin_orbit_eV": null}, "ground_state": {"method": "r²SCAN", "program": "dft", "energy_above_hull_meV_per_atom": 28, "band_gap_eV": 1.15, "band_gap_with_spin_orbit_eV": 0.87, "magnetic_order": "ferrimagnetic", "kind_of_order_is_decided_in_this_method": false}, "notes_on_the_results": {"notes": ["Both edges belong to the majority spin.", "HSE06 with spin–orbit coupling isn't set up here for magnets. The change that the coupling makes in r²SCAN would leave a gap of 2.16 eV, but what it does to this partly filled shell there needn't hold in HSE06.", "The remaining notes are on the crystal's structure and ground state.", "The ground state's moments on plutonium are the spins alone, without the orbital moments that spin–orbit coupling brings. The real moments on plutonium, and their order, may be quite different, or they may vanish.", "The magnetic order is undecided, since the lowest states are too close to rank with confidence."]}, "run_times": {"this_property": ["HSE06 single point with band energies, 2 runs (18 atoms, 3×3×3 k-mesh, bands at 5 k-points, spin-polarised): 4.8 to 8.4 min each on 16 vCPUs (Intel Xeon).", "PBEsol+U single point, 2 runs (18 atoms, 2×2×2 k-mesh, spin-polarised): 31 to 38 s each on 4 vCPUs (Intel Xeon).", "PBEsol+U search for the lowest filling of the orbitals (18 atoms, 2×2×2 k-mesh, spin-polarised, light settings): 30 s on 4 vCPUs (Intel Xeon).", "Together these used 3.6 vCPU-hours."]}}